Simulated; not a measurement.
{"formula": "RbPO3", "space_group": "P2_1/c", "property": "effective masses", "method": {"name": "r²SCAN without spin–orbit coupling or phonons, as the bare bands' conductivity masses, averaged over each edge's carriers at 300 K", "program": "The DFT code and BoltzTraP2 26.3.1", "known_error": "We have no test on bands as narrow as its holes', whose masses depend strongly on the functional, and whose real carriers often hop as small polarons, while in our tests the electrons' masses of 12 semiconductors were 8% off HSE06's."}, "notes": ["A carrier's mass is the harmonic mean over directions.", "The distance to the next band is the least at one k-point, among the states within 0.1 eV of the edge.", "Values are capped at 50 mₑ. A heavier mass is only rough, and the interpolation's noise can make it far too light.", "Coordinates of k are in the reciprocal axes of the conventional cell.", "The remaining notes are on the crystal's structure and ground state.", "The gap in r²SCAN is typically 20 to 30% too narrow, by our tests."], "values": {"electron_mass_mₑ": 0.49, "electron_density_of_states_mass_mₑ": 0.49, "effective_density_of_conduction_states_at_300_K_per_cm3": 8.5e+18, "conduction_bottom_at": "Γ", "distance_to_the_next_conduction_band_eV": 1.01, "hole_mass_mₑ": 13, "hole_masses_by_direction_mₑ": {"at 22° from [101]": 8.5, "along b": 9.5, "at 18° from [10−1]": "over 50"}, "hole_density_of_states_mass_mₑ": 12, "effective_density_of_valence_states_at_300_K_per_cm3": 1.1e+21, "valence_top_at": "near k = (0.23, 0, −0.3)", "distance_to_the_next_valence_band_eV": 0.0}, "structure": {"cell": {"a": 6.49, "b": 4.234, "c": 13.142, "beta": 113.26}, "sites": [["Rb", "4e", 0.186, 0.1393, 0.4084], ["P", "4e", 0.3607, 0.507, 0.679], ["O", "4e", 0.1516, 0.1432, 0.1767], ["O", "4e", 0.3647, 0.6596, 0.5779], ["O", "4e", 0.4349, 0.7447, 0.2811]], "relaxed_in": "r²SCAN", "starting_structure": "a measured one from the Crystallography Open Database"}, "ground_state": {"method": "r²SCAN", "program": "dft", "energy_above_hull_meV_per_atom": 0, "magnetic_order": "none"}, "notes_on_the_results": {"notes": ["The valence band comes within 0.02 eV of its top at Γ too.", "Holes, whose edge lies at a point near k = (0.23, 0, −0.3): 8.52 mₑ at 22° from [101], 9.48 along b and 66 at 18° from [10−1], with a harmonic mean of 12.6. Their band comes within 0.02 eV of that edge at Γ, where the gap counts as direct. Their density-of-states mass, with all bands and valleys, is 12.3 mₑ. At the edge's own wavevector, the next band lies 0.10 eV lower. Among the states within 0.1 eV of the edge, that vertical distance falls to zero."]}, "run_times": {"this_property": ["r²SCAN single point with band energies, 5 runs (20 atoms, 36 k-points): from 12 s (bands at 56 k-points) to 21 s (bands at 320 k-points) on 16 vCPUs (AMD EPYC), summing to 78 s.", "r²SCAN single point with band energies, 2 runs (20 atoms, 36 k-points): 8 s (bands at 1 k-point) and 12 s (bands at 12 k-points) on 4 vCPUs (AMD EPYC).", "BoltzTraP2, band interpolation and Boltzmann transport (20 atoms, 10 bands, 442 irreducible k-points): 18 s on 4 vCPUs (Intel Xeon).", "Together these used 23 vCPU-minutes."]}}